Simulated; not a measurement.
{"formula": "Hg2CdS3", "space_group": "Cmc2_1", "property": "effective masses", "method": {"name": "r²SCAN+rVV10 without spin–orbit coupling or phonons, as the bare bands' conductivity masses, averaged over each edge's carriers at 300 K", "program": "The DFT code and BoltzTraP2 26.3.1"}, "notes": ["A carrier's mass is the harmonic mean over directions.", "The distance to the next band is the least at one k-point, among the states within 0.1 eV of the edge.", "A density-of-states mass gives the effective density of states at 300 K, and can lie under the conductivity mass where a band isn't parabolic.", "Spin–orbit coupling splits a degenerate valence top, and can make the holes' density-of-states mass lighter."], "caution": "Some of these results are doubtful; see the notes after them.", "values": {"electron_mass_mₑ": 0.069, "electron_masses_by_direction_mₑ": {"along b": 0.069, "along a": 0.069, "along c": 0.071}, "electron_density_of_states_mass_mₑ": 0.062, "effective_density_of_conduction_states_at_300_K_per_cm3": 3.8e+17, "conduction_bottom_at": "Γ", "distance_to_the_next_conduction_band_eV": 1.6, "hole_mass_mₑ": 0.98, "hole_masses_by_direction_mₑ": {"along b": 0.86, "along a": 0.88, "along c": 1.3}, "hole_density_of_states_mass_mₑ": 1.5, "effective_density_of_valence_states_at_300_K_per_cm3": 4.5e+19, "valence_top_at": "Γ", "distance_to_the_next_valence_band_eV": 0.0}, "structure": {"cell": {"a": 12.475, "b": 7.204, "c": 6.789}, "sites": [["Hg", "8b", 0.1667, 0.1674, 0], ["Cd", "4a", 0, 0.3338, 0.4987], ["S", "4a", 0, 0.3359, 0.1254], ["S", "8b", 0.1655, 0.1673, 0.6227]], "relaxed_in": "r²SCAN+rVV10", "starting_structure": "a calculated one from the Alexandria database"}, "ground_state": {"method": "r²SCAN+rVV10", "program": "dft", "energy_above_hull_meV_per_atom": 32, "magnetic_order": "none"}, "notes_on_the_results": {"notes": ["Two bands meet at the valence top.", "The gap of these bands, 0.41 eV, is well under HSE06's with spin–orbit coupling, 1.02, so a light band's mass is probably too light.", "The remaining notes are on the crystal's structure and ground state.", "In r²SCAN+rVV10, a gap as narrow as this crystal's is often half the real one, or less."], "on_the_method": {"known_error": "These bands' gap is far from HSE06's, which our tests don't cover, and a light band's mass can then be off by a factor of two or more."}}, "run_times": {"this_property": ["r²SCAN+rVV10 single point with band energies, 6 runs (12 atoms, 96 k-points): from 14 s (bands at 67 k-points) to 64 s (bands at 320 k-points) on 16 vCPUs, summing to 2.5 min.", "BoltzTraP2, band interpolation and Boltzmann transport (12 atoms, 5 bands, 286 irreducible k-points): 10 s on 4 vCPUs (Intel Xeon).", "Together these used 41 vCPU-minutes."]}}